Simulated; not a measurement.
{"formula": "Sr2CaSnSe4", "space_group": "P2/m", "property": "large polarons", "method": {"name": "r²SCAN+rVV10, by Fröhlich's model and Feynman's solution of it, from the band masses, the Born charges and the vibrations at Γ, with the response to a field in r²SCAN", "program": "dft", "known_error": "In our tests on six simple semiconductors and halides, the electrons' coupling lay within 20% of the value that follows from measurements in five (listed by Devreese, arXiv:cond-mat/0004497) and was half of it in CuCl (whose measured phonon we took from memory), and holes, edges of d or f bands and compounds of Pb, Bi or Po weren't tested."}, "notes": ["Spin–orbit coupling is left out. Where an edge is made of the levels of Sn or Se, other than s levels, it can change that carrier's mass severalfold, and the other values change with the mass.", "Masses are in electron masses, at the polar phonons' energy from each band edge, and α is the Fröhlich coupling. The model leaves out short-range forces, which can trap a carrier whatever its α.", "Here k is in the reciprocal vectors of the cell that is given.", "The remaining notes are on the crystal's structure and ground state.", "The gap in r²SCAN+rVV10 is typically 20 to 30% too narrow, by our tests."], "caution": "Some of these results are doubtful; see the notes after them.", "values": {"electron_frohlich_coupling": null, "electron_polaron_binding_meV": null, "electron_polaron_mass_m_e": null, "hole_frohlich_coupling": 2.29, "hole_polaron_binding_meV": 50, "hole_polaron_mass_m_e": 0.99, "mean_longitudinal_polar_phonon_meV": 21}, "structure": {"cell": {"a": 7.47, "b": 4.32, "c": 7.512, "beta": 109.41}, "sites": [["Sr", "1a", 0, 0, 0], ["Sr", "1f", 0, 0.5, 0.5], ["Ca", "1e", 0.5, 0.5, 0], ["Sn", "1g", 0.5, 0, 0.5], ["Se", "2m", 0.2611, 0, 0.7567], ["Se", "2n", 0.2586, 0.5, 0.2489]], "relaxed_in": "r²SCAN+rVV10", "starting_structure": "a calculated one from the Alexandria database"}, "ground_state": {"method": "r²SCAN+rVV10", "program": "dft", "energy_above_hull_meV_per_atom": 43, "magnetic_order": "none"}, "notes_on_the_results": {"notes": ["ε∞ is 6.46 and ε₀ is 22.5, and 1/ε∞ − 1/ε₀, as a mean over directions, is 0.109. The longitudinal polar modes that screen most lie between 10 and 28 meV.", "Electrons, at Γ: the conductivity mass is 0.42, and α uses ⟨√m⟩² = 0.47. Summed over the polar modes, α is 1.92, and with a mean phonon of 21 meV the length √(ħ/2mω) is 19.6 Å. The polaron is bound by 41.8 meV, and its mass is 0.64. With the band's anisotropy, the coupling is taken to add to the polaron's mass as α = 2.20 would in a round band. By direction and band, the masses run from about 0.31 to 1.4 or more, so one mass stands for them only roughly. None of these numbers for the electrons counts as a value, since in r²SCAN+rVV10 another valley at the zone-boundary point k = (0.5, 0, 0), or a flat stretch of the band, lies within 0.05 eV of their edge, and the model leaves that out.", "Holes, at the zone-boundary point k = (0, 0, 0.5): the conductivity mass is 0.60, and α uses ⟨√m⟩² = 0.65. Summed over the polar modes, α is 2.29, and with a mean phonon of 21 meV the length √(ħ/2mω) is 16.7 Å. The polaron is bound by 49.7 meV, and its mass is 0.99. With the band's anisotropy, the coupling is taken to add to the polaron's mass as α = 2.53 would in a round band. By direction and band, the masses run from about 0.34 to 1.4 or more, so one mass stands for them only roughly. Another valley at the zone-boundary point k = (0.5, 0, 0), 0.10 eV further from the gap, is left out."]}, "run_times": {"this_property": ["r²SCAN+rVV10 finite-difference Γ-point phonons with their ground state (8 atoms, 80 k-points): 42 s on 16 vCPUs (AMD EPYC).", "r²SCAN DFPT permittivity and Born charges with their ground state (8 atoms, 80 k-points, further k-points of its own for the field's response): 47 s on 16 vCPUs (AMD EPYC).", "r²SCAN+rVV10 single point with band energies, 2 runs (8 atoms, 48 k-points, bands at 105 k-points): 5 to 9 s each on 16 vCPUs.", "r²SCAN+rVV10 single point with band energies, 4 runs (8 atoms, 48 k-points): from 15 s (bands at 23 k-points) to 36 s (bands at 45 k-points) on 4 vCPUs (Intel Xeon), summing to 98 s.", "Together these used 34 vCPU-minutes."]}}